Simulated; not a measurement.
{"series": "dissociative adsorption, as the face changes (reaction: AsH₂C(CH₃)₃(g) → AsHC(CH₃)₃* + H*; crystal: AlAs; cover of the other sites: none)", "what_changes": "the face", "about": "These values are gathered from the members' own records, and the series may have further members that aren't given here. A pair of members is compared in the methods that have both. The methods disagree on it if two put it in opposite orders, each by more than any stated margin, and it's otherwise too close to tell if one is within that margin. Signs are counted likewise. A percentage is null where the mean size is within the margin. Agreement between methods doesn't show that they're right.", "quantities": [{"quantity": "the barrier from the lowest earlier minimum on the surface to the saddle, in eV", "methods_and_checks": ["Plane-wave PAW DFT on slabs in the DFT code, with no zero-point terms. A learned potential proposed the structures, r²SCAN+rVV10 converged them, and any other method is a single point on those. This sort of step missed our check against measurements. Against 3 measured activation energies of hydrides' and HCl's sticking on Si(001) and Ge(001), with zero-point terms added and the lowest of our mechanisms for each, r²SCAN+rVV10 was off by 0.33 eV on average (98% of their mean size), and too low in each. On the same structures the error was 0.26 eV (77%) in HSE06-D3(BJ), 0.21 eV (62%) in rev-vdW-DF2, 0.19 eV (57%) in RPBE. An apparent activation energy of sticking is only a rough measure of the saddle's energy from the gas. RPBE has no dispersion term, so can put a state that dispersion binds, as it does a large adsorbed molecule, far too high. The methods' agreement is therefore also counted without it."], "members": [{"member": "(001)-c(4×4)β, at the two atoms of one dimer (bare As and bare As)", "note": "Its own record lists a doubt. ", "r²SCAN+rVV10": 1.76, "HSE06-D3(BJ)": 1.9, "rev-vdW-DF2": 1.65, "RPBE": 1.65}, {"member": "(110), at two bonded surface atoms (bare Al and bare As)", "note": "Its reaction energy is for the product in which AsHC(CH₃)₃ goes to the As atom and H to the Al atom, and its other values are for a path on which AsHC(CH₃)₃ goes to the Al atom and H to the As atom.", "r²SCAN+rVV10": 1.22, "HSE06-D3(BJ)": 1.29, "rev-vdW-DF2": 1.15, "RPBE": 1.15, "ωB97M-V": 1.56}], "agreement": {"margin": 0.03, "all methods but RPBE": {"on_each_member's_sign": {"agree": 2, "disagree": 0}, "on_each_pair's_order": {"agree": 1, "disagree": 0}}, "all methods": {"on_each_member's_sign": {"agree": 2, "disagree": 0}, "on_each_pair's_order": {"agree": 1, "disagree": 0}}, "HSE06-D3(BJ) against r²SCAN+rVV10": {"on_each_member's_sign": {"agree": 2, "disagree": 0}, "on_each_pair's_order": {"agree": 1, "disagree": 0}, "mean_difference": 0.105, "mean_absolute_difference_as_percent_of_the_mean_size": 7.0, "mean_absolute_difference_in_changes_between_members_as_percent_of_their_mean_size": 13.0}, "rev-vdW-DF2 against r²SCAN+rVV10": {"on_each_member's_sign": {"agree": 2, "disagree": 0}, "on_each_pair's_order": {"agree": 1, "disagree": 0}, "mean_difference": -0.09, "mean_absolute_difference_as_percent_of_the_mean_size": 6.0, "mean_absolute_difference_in_changes_between_members_as_percent_of_their_mean_size": 7.4}, "RPBE against r²SCAN+rVV10": {"on_each_member's_sign": {"agree": 2, "disagree": 0}, "on_each_pair's_order": {"agree": 1, "disagree": 0}, "mean_difference": -0.09, "mean_absolute_difference_as_percent_of_the_mean_size": 6.0, "mean_absolute_difference_in_changes_between_members_as_percent_of_their_mean_size": 7.4}}}, {"quantity": "the largest rise on the whole way from the reactants to the products, any desorption included, in eV", "methods_and_checks": ["Plane-wave PAW DFT on slabs in the DFT code, with no zero-point terms. A learned potential proposed the structures, r²SCAN+rVV10 converged them, and any other method is a single point on those. This sort of step missed our check against measurements. Against 3 measured activation energies of hydrides' and HCl's sticking on Si(001) and Ge(001), with zero-point terms added and the lowest of our mechanisms for each, r²SCAN+rVV10 was off by 0.33 eV on average (98% of their mean size), and too low in each. On the same structures the error was 0.26 eV (77%) in HSE06-D3(BJ), 0.21 eV (62%) in rev-vdW-DF2, 0.19 eV (57%) in RPBE. An apparent activation energy of sticking is only a rough measure of the saddle's energy from the gas. RPBE has no dispersion term, so can put a state that dispersion binds, as it does a large adsorbed molecule, far too high. The methods' agreement is therefore also counted without it."], "members": [{"member": "(001)-c(4×4)β, at the two atoms of one dimer (bare As and bare As)", "note": "Its own record lists a doubt. ", "r²SCAN+rVV10": 1.76, "HSE06-D3(BJ)": 1.9, "rev-vdW-DF2": 1.65, "RPBE": 1.91}, {"member": "(110), at two bonded surface atoms (bare Al and bare As)", "note": "Its reaction energy is for the product in which AsHC(CH₃)₃ goes to the As atom and H to the Al atom, and its other values are for a path on which AsHC(CH₃)₃ goes to the Al atom and H to the As atom.", "r²SCAN+rVV10": 1.22, "HSE06-D3(BJ)": 1.29, "rev-vdW-DF2": 1.15, "RPBE": 1.15, "ωB97M-V": 1.56}], "agreement": {"margin": 0.03, "all methods but RPBE": {"on_each_member's_sign": {"agree": 2, "disagree": 0}, "on_each_pair's_order": {"agree": 1, "disagree": 0}}, "all methods": {"on_each_member's_sign": {"agree": 2, "disagree": 0}, "on_each_pair's_order": {"agree": 1, "disagree": 0}}, "HSE06-D3(BJ) against r²SCAN+rVV10": {"on_each_member's_sign": {"agree": 2, "disagree": 0}, "on_each_pair's_order": {"agree": 1, "disagree": 0}, "mean_difference": 0.105, "mean_absolute_difference_as_percent_of_the_mean_size": 7.0, "mean_absolute_difference_in_changes_between_members_as_percent_of_their_mean_size": 13.0}, "rev-vdW-DF2 against r²SCAN+rVV10": {"on_each_member's_sign": {"agree": 2, "disagree": 0}, "on_each_pair's_order": {"agree": 1, "disagree": 0}, "mean_difference": -0.09, "mean_absolute_difference_as_percent_of_the_mean_size": 6.0, "mean_absolute_difference_in_changes_between_members_as_percent_of_their_mean_size": 7.4}, "RPBE against r²SCAN+rVV10": {"on_each_member's_sign": {"agree": 2, "disagree": 0}, "on_each_pair's_order": {"agree": 1, "disagree": 0}, "mean_difference": 0.04, "mean_absolute_difference_as_percent_of_the_mean_size": 7.4, "mean_absolute_difference_in_changes_between_members_as_percent_of_their_mean_size": 40.7}}}, {"quantity": "the saddle's energy from the gas, in eV", "methods_and_checks": ["Plane-wave PAW DFT on slabs in the DFT code, with no zero-point terms. A learned potential proposed the structures, r²SCAN+rVV10 converged them, and any other method is a single point on those. This sort of step missed our check against measurements. Against 3 measured activation energies of hydrides' and HCl's sticking on Si(001) and Ge(001), with zero-point terms added and the lowest of our mechanisms for each, r²SCAN+rVV10 was off by 0.33 eV on average (98% of their mean size), and too low in each. On the same structures the error was 0.26 eV (77%) in HSE06-D3(BJ), 0.21 eV (62%) in rev-vdW-DF2, 0.19 eV (57%) in RPBE. An apparent activation energy of sticking is only a rough measure of the saddle's energy from the gas. RPBE has no dispersion term, so can put a state that dispersion binds, as it does a large adsorbed molecule, far too high. The methods' agreement is therefore also counted without it."], "members": [{"member": "(001)-c(4×4)β, at the two atoms of one dimer (bare As and bare As)", "note": "Its own record lists a doubt. ", "r²SCAN+rVV10": 1.27, "HSE06-D3(BJ)": 1.18, "rev-vdW-DF2": 1.19, "RPBE": 1.91}, {"member": "(110), at two bonded surface atoms (bare Al and bare As)", "note": "Its reaction energy is for the product in which AsHC(CH₃)₃ goes to the As atom and H to the Al atom, and its other values are for a path on which AsHC(CH₃)₃ goes to the Al atom and H to the As atom.", "r²SCAN+rVV10": 0.05, "HSE06-D3(BJ)": -0.12, "rev-vdW-DF2": 0.15, "RPBE": 0.86, "ωB97M-V": 0.35}], "agreement": {"margin": 0.03, "all methods but RPBE": {"on_each_member's_sign": {"agree": 1, "disagree": 1}, "on_each_pair's_order": {"agree": 1, "disagree": 0}}, "all methods": {"on_each_member's_sign": {"agree": 1, "disagree": 1}, "on_each_pair's_order": {"agree": 1, "disagree": 0}}, "HSE06-D3(BJ) against r²SCAN+rVV10": {"on_each_member's_sign": {"agree": 1, "disagree": 1}, "on_each_pair's_order": {"agree": 1, "disagree": 0}, "mean_difference": -0.13, "mean_absolute_difference_as_percent_of_the_mean_size": 19.7, "mean_absolute_difference_in_changes_between_members_as_percent_of_their_mean_size": 6.6}, "rev-vdW-DF2 against r²SCAN+rVV10": {"on_each_member's_sign": {"agree": 2, "disagree": 0}, "on_each_pair's_order": {"agree": 1, "disagree": 0}, "mean_difference": 0.01, "mean_absolute_difference_as_percent_of_the_mean_size": 13.6, "mean_absolute_difference_in_changes_between_members_as_percent_of_their_mean_size": 14.8}, "RPBE against r²SCAN+rVV10": {"on_each_member's_sign": {"agree": 2, "disagree": 0}, "on_each_pair's_order": {"agree": 1, "disagree": 0}, "mean_difference": 0.725, "mean_absolute_difference_as_percent_of_the_mean_size": 109.8, "mean_absolute_difference_in_changes_between_members_as_percent_of_their_mean_size": 13.9}}}, {"quantity": "the adsorption energy, in eV", "methods_and_checks": ["Plane-wave PAW DFT on slabs in the DFT code, with no zero-point terms. A learned potential proposed the structures, r²SCAN+rVV10 converged them, and any other method is a single point on those. This sort of step missed our check against measurements. Against 3 measured activation energies of hydrides' and HCl's sticking on Si(001) and Ge(001), with zero-point terms added and the lowest of our mechanisms for each, r²SCAN+rVV10 was off by 0.33 eV on average (98% of their mean size), and too low in each. On the same structures the error was 0.26 eV (77%) in HSE06-D3(BJ), 0.21 eV (62%) in rev-vdW-DF2, 0.19 eV (57%) in RPBE. An apparent activation energy of sticking is only a rough measure of the saddle's energy from the gas. RPBE has no dispersion term, so can put a state that dispersion binds, as it does a large adsorbed molecule, far too high. The methods' agreement is therefore also counted without it."], "members": [{"member": "(001)-c(4×4)β, at the two atoms of one dimer (bare As and bare As)", "note": "Its own record lists a doubt. ", "r²SCAN+rVV10": -0.5, "HSE06-D3(BJ)": -0.71, "rev-vdW-DF2": -0.46, "RPBE": 0.26}, {"member": "(110), at two bonded surface atoms (bare Al and bare As)", "note": "Its reaction energy is for the product in which AsHC(CH₃)₃ goes to the As atom and H to the Al atom, and its other values are for a path on which AsHC(CH₃)₃ goes to the Al atom and H to the As atom.", "r²SCAN+rVV10": -1.17, "HSE06-D3(BJ)": -1.42, "rev-vdW-DF2": -1.0, "RPBE": -0.29, "ωB97M-V": -1.21}], "agreement": {"margin": 0.03, "all methods but RPBE": {"on_each_member's_sign": {"agree": 2, "disagree": 0}, "on_each_pair's_order": {"agree": 1, "disagree": 0}}, "all methods": {"on_each_member's_sign": {"agree": 1, "disagree": 1}, "on_each_pair's_order": {"agree": 1, "disagree": 0}}, "HSE06-D3(BJ) against r²SCAN+rVV10": {"on_each_member's_sign": {"agree": 2, "disagree": 0}, "on_each_pair's_order": {"agree": 1, "disagree": 0}, "mean_difference": -0.23, "mean_absolute_difference_as_percent_of_the_mean_size": 27.5, "mean_absolute_difference_in_changes_between_members_as_percent_of_their_mean_size": 6.0}, "rev-vdW-DF2 against r²SCAN+rVV10": {"on_each_member's_sign": {"agree": 2, "disagree": 0}, "on_each_pair's_order": {"agree": 1, "disagree": 0}, "mean_difference": 0.105, "mean_absolute_difference_as_percent_of_the_mean_size": 12.6, "mean_absolute_difference_in_changes_between_members_as_percent_of_their_mean_size": 19.4}, "RPBE against r²SCAN+rVV10": {"on_each_member's_sign": {"agree": 1, "disagree": 1}, "on_each_pair's_order": {"agree": 1, "disagree": 0}, "mean_difference": 0.82, "mean_absolute_difference_as_percent_of_the_mean_size": 98.2, "mean_absolute_difference_in_changes_between_members_as_percent_of_their_mean_size": 17.9}}}, {"quantity": "the reaction energy, in eV", "methods_and_checks": ["Plane-wave PAW DFT on slabs in the DFT code, with no zero-point terms. A learned potential proposed the structures, r²SCAN+rVV10 converged them, and any other method is a single point on those. This sort of step missed our check against measurements. Against 3 measured activation energies of hydrides' and HCl's sticking on Si(001) and Ge(001), with zero-point terms added and the lowest of our mechanisms for each, r²SCAN+rVV10 was off by 0.33 eV on average (98% of their mean size), and too low in each. On the same structures the error was 0.26 eV (77%) in HSE06-D3(BJ), 0.21 eV (62%) in rev-vdW-DF2, 0.19 eV (57%) in RPBE. An apparent activation energy of sticking is only a rough measure of the saddle's energy from the gas. RPBE has no dispersion term, so can put a state that dispersion binds, as it does a large adsorbed molecule, far too high. The methods' agreement is therefore also counted without it."], "members": [{"member": "(001)-c(4×4)β, at the two atoms of one dimer (bare As and bare As)", "note": "Its own record lists a doubt. ", "r²SCAN+rVV10": -0.73, "HSE06-D3(BJ)": -0.99, "rev-vdW-DF2": -0.6, "RPBE": 0.17}, {"member": "(110), at two bonded surface atoms (bare Al and bare As)", "note": "Its reaction energy is for the product in which AsHC(CH₃)₃ goes to the As atom and H to the Al atom, and its other values are for a path on which AsHC(CH₃)₃ goes to the Al atom and H to the As atom.", "r²SCAN+rVV10": -1.07, "HSE06-D3(BJ)": -1.33, "rev-vdW-DF2": -1.01, "RPBE": -0.14, "ωB97M-V": -1.11}], "agreement": {"margin": 0.03, "all methods but RPBE": {"on_each_member's_sign": {"agree": 2, "disagree": 0}, "on_each_pair's_order": {"agree": 1, "disagree": 0}}, "all methods": {"on_each_member's_sign": {"agree": 1, "disagree": 1}, "on_each_pair's_order": {"agree": 1, "disagree": 0}}, "HSE06-D3(BJ) against r²SCAN+rVV10": {"on_each_member's_sign": {"agree": 2, "disagree": 0}, "on_each_pair's_order": {"agree": 1, "disagree": 0}, "mean_difference": -0.26, "mean_absolute_difference_as_percent_of_the_mean_size": 28.9, "mean_absolute_difference_in_changes_between_members_as_percent_of_their_mean_size": 0.0}, "rev-vdW-DF2 against r²SCAN+rVV10": {"on_each_member's_sign": {"agree": 2, "disagree": 0}, "on_each_pair's_order": {"agree": 1, "disagree": 0}, "mean_difference": 0.095, "mean_absolute_difference_as_percent_of_the_mean_size": 10.6, "mean_absolute_difference_in_changes_between_members_as_percent_of_their_mean_size": 20.6}, "RPBE against r²SCAN+rVV10": {"on_each_member's_sign": {"agree": 1, "disagree": 1}, "on_each_pair's_order": {"agree": 1, "disagree": 0}, "mean_difference": 0.915, "mean_absolute_difference_as_percent_of_the_mean_size": 101.7, "mean_absolute_difference_in_changes_between_members_as_percent_of_their_mean_size": 8.8}}}]}